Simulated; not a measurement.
{"title": "A matched pair for the selective deposition of Ru: Ru(EtCp)₂, with SiMe₂(NMe₂)₂ as the inhibitor, on Co(0001) and on SiOCH", "precursor": "Ru(EtCp)₂ [bis(ethylcyclopentadienyl)ruthenium]", "inhibitor": "SiMe₂(NMe₂)₂ [bis(dimethylamino)dimethylsilane]", "co-reactant": "H₂ [hydrogen]", "series": ["Selective deposition: Ru(EtCp)₂ [bis(ethylcyclopentadienyl)ruthenium], after SiMe₂(NMe₂)₂ [bis(dimethylamino)dimethylsilane], on two surfaces. The first is each member in turn, and the second is methylated amorphous SiO₂ (a model of SiOCH), with 2.8 Si–CH₃ and 1.4 OH per nm²", "Selective deposition: Ru(EtCp)₂ [bis(ethylcyclopentadienyl)ruthenium], after each inhibitor, on two surfaces. The first is bare Co(0001), and the second is methylated amorphous SiO₂ (a model of SiOCH), with 2.8 Si–CH₃ and 1.4 OH per nm²"], "method": "Plane-wave PAW DFT, on periodic slabs. Learned potentials quenched any glass and proposed the poses and paths, and r²SCAN+rVV10 refined the lowest, so it gives the structures, bond lengths and charges. The other functionals' energies are single points on those structures, with hybrids only where the slab has a gap. A lower pose or path may exist, and only a few sorts of first reaction were searched. On a layer those were up to three sorts at what is left of the surface, and one attack on the inhibitor.", "known_errors": "Such calculations failed our test of whether they predict a measured selectivity. A kinetic rule, which we fixed beforehand, turned their energies into a call of growth on one surface, on the other, or with no selectivity. It was right for 22 of 50 published cases (44%), where always saying “no selectivity” is right for 25. Of the 25 selective cases it got 6 and had 3 backwards, and it called 9 of the other 25 selective. Where all the functionals agreed it was right for 19 of 38. On 24 further cases it got 11, as does that same guess. This tests the slabs, the energies and that rule together, and says nothing of any one energy's accuracy. The simpler comparisons of rates that are given here weren't tested themselves, and neither they nor the methods' agreement should be read as a forecast of whether or where a film grows. Each surface is one small, ideal patch, which is taken to stay as it is. A rate is that of the most reactive site that was found, however scarce, so a face with few such sites can seem as reactive as one with many. Steps, grain boundaries, dirt, later reactions, the precursor's decomposition in the gas and the growth of nuclei are left out, so a ratio of first steps' rates isn't a film's selectivity. This method's transition states missed our check against measurements: r²SCAN+rVV10 put 18 of 19, mostly of small molecules on silicon and metals, lower against the gas than experiments do, and was off by 0.38 eV on average (76% of their mean size, or 3.7 decades in a rate at 250 °C), and rev-vdW-DF2 by 0.30 eV (59%). A second check judged r²SCAN+rVV10's mean errors by pass marks that we fixed beforehand. Its measurements are mostly of small molecules, and its desorptions mostly of weakly bound ones, near 200 K. The 55 free-energy barriers to desorption from metals were 22% off, mostly too high, which passes, but is no better than guessing one value for all (rev-vdW-DF2 was 30% off, mostly too low, and misses). Without Au and Ag r²SCAN+rVV10's error is 32%, which would miss. The 31 on bare oxides and graphite were 18% off, which passes (rev-vdW-DF2 was 29% off, and misses). The 20 prefactors of desorption were 1.5 decades off, mostly too high, which only just passes, but is no better than guessing one value for all. The 16 free-energy barriers to a first reaction on metals were 26% off, mostly too low, which misses (rev-vdW-DF2 was 26% off, mostly too low, and misses). The 14 free-energy barriers to a layer's decomposition on metals were 51% off, mostly too high, which misses, and is no better than guessing one value for all (rev-vdW-DF2 was 50% off, and misses). The worst was four times too high, in a perfect layer that left its fragments no free site, and 3 more layers gave no value. The 10 chances that a precursor reacts at a collision were 4.2 decades off, too high in 8, which misses, and is no better than guessing one value for all (rev-vdW-DF2 was 4.0 decades off, too high in 8, and misses). About half of those references are our estimates from the dose that saturates a face, whereas the calculation is for its best site. The 12 chances that H₂ or CH₄ reacts at a collision with a metal were 1.6 decades off, too high in 12, which passes (rev-vdW-DF2 was 1.0 decades off, too high in 10, and passes). The 43 full layers' densities were 27% off, which misses. On metals the outcome was right for 42 of 43 molecules that react on heating, and 18 of 27 that leave whole, which misses. Another 5 of its slowest cases hadn't ended. No rate was checked for a precursor of Mo, Ru or Hf, on a native oxide, or for any precursor on a layer. The SiOCH slab may not be in its lowest form. ", "definitions": "Energies are electronic ones, in eV, with no zero-point term. A binding energy, a top and a reaction energy count from the surface and the molecule apart, and are negative where they lie lower. A reaction's top is its highest saddle, or what stands in for one, and its products may lie higher still. Its barrier is that top above the whole molecule's bound state, as it's given. No barrier was searched between that state and the gas or a path's start, so the desorption barrier is taken as the binding's size. A reaction's values are those of the site where its path was followed, and its product may lie lower at another. A table of the fastest reaction's rates takes each method's own fastest at each temperature. But on a layer each reaction's way in from the gas was followed too, and gives the top where it's the harder step. A layer's loss counts from the intact layer, with any co-reactant apart. It's that of one of the better-held molecules, so a weaker one may go sooner, and the last ones later. A method that has no value for it is given r²SCAN+rVV10's in the fates. Those and the uptakes are a freshly dosed layer's, before any co-reactant. A star marks what is bound to the surface, and ·H a molecule or ligand that has taken up a hydrogen.", "rates": {"about": "Rates are by transition-state theory, from each named method's energies on r²SCAN+rVV10's structures, with a value for each temperature. The spread is the range of the methods' logarithms. rev-vdW-DF2 and optB88-vdW are close kin, so their agreement shows little. Gases are ideal, with their translation, rigid rotation, symmetry number and spin. Calculated vibrations are r²SCAN+rVV10's harmonic ones, of the whole molecule and of the surface's light atoms that it engages. A small imaginary one counts as real, and any under 50 cm⁻¹ is raised to that. Estimated vibrations come from a rule of ours, which turns a gas's rigid motions into soft vibrations and is fitted to calculated ones, so their prefactors are only typical ones. On 919 calculated states, most of them outside that fit, it misses the free energy's thermal part by 12% on average (about 13-fold in a rate at 280 °C), and by far more with bulky ligands, so it's shifted to match a like calculated state where there is one. For a bulky precursor that is bonded or reacting on an insulator's layer, that shift instead comes from fits of ours to how tightly its structure is held, made on about 4,000 calculated states. With each face left out in turn, they miss those states' thermal part by 5% on average (about threefold in a rate at 250 °C). They're less sure in the most crowded states, and at a top that is no saddle. On a conductor's layer the same fits are used, and are less sure, since they were made on insulators. They're corrected there by half of their mean miss on the clean face, for that precursor or else for others. Every site is taken to cover 0.2 nm², to match the calculated one, to ignore its neighbours and to trap each molecule that strikes it while it's empty. Desorption follows from that by detailed balance. “At once” marks a constant over kT/h, about 10¹³ s⁻¹, where this theory fails and no spread is given. A reaction's rate is how fast an unreacted site is converted for good, if that were its only reaction. A product can fall back until its by-product leaves, or until a further step uses it up, which is assumed to take a second. Only the time that a site spends unreacted is counted, so a rate can exceed that step's. A layer's group that leaves as a molecule counts as lost only once it's in the gas. An H atom that splits off an arriving molecule on a metal is assumed not to return. The rate includes the wait for a molecule, so it can't exceed the collisions, and methods that all reach that limit may still differ on the barrier. Tunnelling, other conformers and a weakly bound molecule's free gliding are left out, so the spread isn't the whole error. These are single steps on an ideal face, and not rates of growth.", "celsius": [150, 250, 350], "pressures_Pa": {"precursor": 10, "inhibitor": 100, "co-reactant": 100}}, "surfaces": {"Co(0001)": {"is": "bare Co(0001)", "work_function_eV": {"r²SCAN+rVV10": 5.11}}, "SiOCH": {"is": "methylated amorphous SiO₂ (a model of SiOCH), with 2.8 Si–CH₃ and 1.4 OH per nm²", "note": "This is one patch of 1.5 nm² of one glass, whose sites differ from each other and from other patches'. It has strained small rings, and hollows about 5 Å deep. Its methyls are all on top, where a real low-k film also has them inside, and often pores.", "slab's_band_edges_from_the_vacuum_eV": {"r²SCAN+rVV10": {"highest_filled": -7.73, "lowest_empty": -1.43}, "HSE06-D3(BJ)": {"highest_filled": -8.57, "lowest_empty": -1.24}}}}, "precursor_on_the_clean_surfaces": {"Co(0001)": {"cell": "0.84 nm², 64 atoms before the gas, 3×3 k-points and 510 eV", "doubts": ["Some of these results are doubtful; see the notes after them."], "whole_molecule": {"held_by": "2 bonds between its C and the face's Co", "shortest_distances_Å": {"its C to the face's Co": 2.28}, "its_most_stretched_bond": "C–H, by 4%", "bader_charge_of_the_bound_molecule_e": -0.12, "binding_energy_eV": {"r²SCAN+rVV10": -1.3, "rev-vdW-DF2": -1.02, "optB88-vdW": -1.13, "spread": "0.28 eV (22%)"}, "vibrations": "calculated", "desorption": {"log10_prefactor_per_second_at_250_C": 17.5, "log10_rate_constant_per_second": {"r²SCAN+rVV10": [2.3, 5.3, 7.2], "rev-vdW-DF2": [5.6, 7.9, 9.5], "optB88-vdW": [4.3, 6.9, 8.6], "spread": [3.3, 2.6, 2.3]}}}, "fastest_reaction_by_r²SCAN+rVV10_at_250_C": {"equation": "Ru(EtCp)₂ → Ru(EtCp)* + EtCp*", "doubts": ["Some of these results are doubtful; see the notes after them."], "sort": "scission of its Ru–EtCp bond", "lengths_at_its_top_Å": {"Ru–C, parting": 2.29}, "barrier_eV": {"rev-vdW-DF2": 0.64, "optB88-vdW": 0.68}, "vibrations": "calculated", "log10_prefactor_per_second_at_250_C": 12.4, "notes_on_the_results": {"doubts": ["One of its bonds parts where no saddle was located, so its saddle is that of another stage.", "On its path the molecule comes near its periodic image, so the values include that contact.", "Its reaction energy is that of a lower form of the product, to which no way was calculated."]}}, "other_reactions": [{"equation": "Ru(EtCp)₂ → C₁₄H₁₇Ru* + H*, by C–H scission", "doubts": ["Some of these results are doubtful; see the notes after them."], "notes_on_the_results": {"doubts": ["Its saddle is very loose, or another motion's.", "On its path the molecule comes near its periodic image, so the values include that contact."]}}], "notes_on_the_results": {"doubts": ["The bound molecule comes within 2.6 Å of its periodic image, so its energy includes that contact.", "The lowest pose, at -1.28 eV in r²SCAN+rVV10, has one of the molecule's own bonds open. It isn't taken as the bound molecule, as a reaction's path opens such a bond on its way. That can be easy, and a molecule that settles in that pose is held more firmly, and may face higher barriers, than is given."]}}, "SiOCH": {"cell": "1.45 nm², 109 atoms before the gas, 1×1 k-points and 540 eV", "whole_molecule": {"held_by": "no bond or hydrogen bond, going by distances", "shortest_distances_Å": {"its C to the face's H": 2.1}, "bader_charge_of_the_bound_molecule_e": 0.03, "binding_energy_eV": {"r²SCAN+rVV10": -0.84, "rev-vdW-DF2": -0.77, "optB88-vdW": -1.1, "HSE06-D3(BJ)": -0.97, "ωB97M-V": -0.9, "spread": "0.33 eV (39%)"}, "vibrations": "calculated", "desorption": {"log10_prefactor_per_second_at_250_C": 17.3, "log10_rate_constant_per_second": {"r²SCAN+rVV10": [8.6, 10.3, 11.4], "rev-vdW-DF2": [9.3, 10.9, 11.9], "optB88-vdW": [5.5, 7.8, 9.3], "HSE06-D3(BJ)": [7.0, 9.0, 10.3], "ωB97M-V": [7.8, 9.6, 10.8], "spread": [3.8, 3.1, 2.6]}}}, "fastest_reaction_by_r²SCAN+rVV10_at_250_C": {"equation": "O–H* + Ru(EtCp)₂ → O–Ru(EtCp)* + EtCpH", "doubts": ["Some of these results are doubtful; see the notes after them."], "sort": "exchange of its EtCp with the face's O–H", "lengths_at_its_top_Å": {"O–H, parting": 1.24, "H–C, forming": 1.35, "Ru–O, forming": 2.17}, "barrier_eV": {"r²SCAN+rVV10": 2.02, "rev-vdW-DF2": 1.98, "optB88-vdW": 1.91, "HSE06-D3(BJ)": 2.21, "ωB97M-V": 2.35, "spread": "0.44 eV (22%)"}, "reaction_energy_with_the_by_product_in_the_gas_eV": {"r²SCAN+rVV10": 1.98, "rev-vdW-DF2": 1.89, "optB88-vdW": 1.57, "HSE06-D3(BJ)": 1.96, "ωB97M-V": 2.02, "spread": "0.45 eV (23%)"}, "desorption_barrier_of_the_by_product_eV": {"r²SCAN+rVV10": 1.73, "rev-vdW-DF2": 1.62, "optB88-vdW": 1.71, "HSE06-D3(BJ)": 1.57, "ωB97M-V": 1.57, "spread": "0.16 eV (9%)"}, "vibrations": "calculated", "log10_prefactor_per_second_at_250_C": 12.2, "notes_on_the_results": {"doubts": ["A stretch of its way has no located saddle, and a higher one may lie there."]}}}}, "inhibitor_on_the_clean_surfaces": {"Co(0001)": {"cell": "0.84 nm², 64 atoms before the gas, 3×3 k-points and 510 eV", "doubts": ["Some of these results are doubtful; see the notes after them."], "whole_molecule": {"held_by": "2 bonds between its N and the face's Co", "shortest_distances_Å": {"its N to the face's Co": 2.26}, "its_most_stretched_bond": "Si–N, by 4%", "bader_charge_of_the_bound_molecule_e": -0.03, "binding_energy_eV": {"r²SCAN+rVV10": -1.42, "rev-vdW-DF2": -1.1, "optB88-vdW": -1.23, "spread": "0.32 eV (23%)"}, "vibrations": "calculated", "desorption": {"log10_prefactor_per_second_at_250_C": 20.3, "log10_rate_constant_per_second": {"r²SCAN+rVV10": [4.3, 7.3, 9.4], "rev-vdW-DF2": [8.1, 10.5, 12.0], "optB88-vdW": [6.5, 9.2, 10.9], "spread": [3.8, 3.2, 2.6]}}}, "fastest_reaction_by_r²SCAN+rVV10_at_250_C": {"equation": "SiMe₂(NMe₂)₂ → C₆H₁₇N₂Si* + H*, by C–H scission", "doubts": ["Some of these results are doubtful; see the notes after them."], "sort": "scission of one of its C–H bonds", "lengths_at_its_top_Å": {"C–H, parting": 1.53}, "bader_charge_of_the_gas's_atoms_at_its_end_e": -0.79, "barrier_eV": {"r²SCAN+rVV10": 0.67, "rev-vdW-DF2": 0.58, "optB88-vdW": 0.7, "spread": "0.12 eV (18%)"}, "top_eV": {"r²SCAN+rVV10": -0.75, "rev-vdW-DF2": -0.52, "optB88-vdW": -0.53, "spread": "0.23 eV (31%)"}, "reaction_energy_eV": {"r²SCAN+rVV10": -1.62, "rev-vdW-DF2": -1.27, "optB88-vdW": -1.27, "spread": "0.35 eV (22%)"}, "vibrations": "calculated", "log10_prefactor_per_second_at_250_C": 12.4, "notes_on_the_results": {"doubts": ["By r²SCAN+rVV10 at 250 °C its H could return within a second, so its rate holds only if that H is carried off.", "On its path the molecule comes near its periodic image, so the values include that contact.", "Its reaction energy is that of a lower form of the product, to which no way was calculated."]}}, "log10_rate_of_the_fastest_reaction_per_site_per_second": {"r²SCAN+rVV10": [5.2, 4.9, 3.8], "rev-vdW-DF2": [4.2, 2.9, 2.0], "optB88-vdW": [4.3, 3.0, 2.1], "spread": [1.0, 2.0, 1.8]}, "other_reactions": [{"equation": "SiMe₂(NMe₂)₂ → SiMe₂(NMe₂)* + NMe₂*", "doubts": ["Some of these results are doubtful; see the notes after them."], "r²SCAN+rVV10": {"reaction_energy_eV": -1.49}, "notes_on_the_results": {"doubts": ["At 250 °C its product mostly falls back.", "On its path the molecule comes near its periodic image, so the values include that contact.", "Its reaction energy is that of a lower form of the product, to which no way was calculated."]}}], "notes_on_the_results": {"doubts": ["The bound molecule comes within 2.8 Å of its periodic image, so its energy includes that contact."]}}, "SiOCH": {"cell": "1.45 nm², 109 atoms before the gas, 1×1 k-points and 540 eV", "whole_molecule": {"held_by": "1 hydrogen bond between its N and the face's H", "shortest_distances_Å": {"its N to the face's H": 1.6}, "bader_charge_of_the_bound_molecule_e": 0.1, "binding_energy_eV": {"r²SCAN+rVV10": -0.92, "rev-vdW-DF2": -0.86, "optB88-vdW": -1.1, "HSE06-D3(BJ)": -0.95, "ωB97M-V": -0.9, "spread": "0.24 eV (26%)"}, "vibrations": "calculated", "desorption": {"log10_prefactor_per_second_at_250_C": 18.3, "log10_rate_constant_per_second": {"r²SCAN+rVV10": [8.5, 10.4, 11.6], "rev-vdW-DF2": [9.1, 10.8, 12.0], "optB88-vdW": [6.3, 8.6, 10.1], "HSE06-D3(BJ)": [8.0, 10.0, 11.3], "ωB97M-V": [8.6, 10.5, 11.7], "spread": [2.8, 2.2, 1.9]}}}, "fastest_reaction_by_r²SCAN+rVV10_at_250_C": {"equation": "O–H* + SiMe₂(NMe₂)₂ → O–SiMe₂(NMe₂)* + HNMe₂", "sort": "exchange of its NMe₂ with the face's O–H", "lengths_at_its_top_Å": {"O–H, parting": 1.72, "H–N, forming": 1.04, "Si–O, forming": 2.26}, "barrier_eV": {"r²SCAN+rVV10": 0.56, "rev-vdW-DF2": 0.56, "optB88-vdW": 0.52, "HSE06-D3(BJ)": 0.6, "ωB97M-V": 0.48, "spread": "0.12 eV (21%)"}, "top_eV": {"r²SCAN+rVV10": -0.36, "rev-vdW-DF2": -0.31, "optB88-vdW": -0.58, "HSE06-D3(BJ)": -0.35, "ωB97M-V": -0.42, "spread": "0.27 eV (75%)"}, "reaction_energy_with_the_by_product_in_the_gas_eV": {"r²SCAN+rVV10": -1.1, "rev-vdW-DF2": -1.01, "optB88-vdW": -1.2, "HSE06-D3(BJ)": -1.18, "ωB97M-V": -1.14, "spread": "0.19 eV (17%)"}, "desorption_barrier_of_the_by_product_eV": {"r²SCAN+rVV10": 0.42, "rev-vdW-DF2": 0.39, "optB88-vdW": 0.57, "HSE06-D3(BJ)": 0.47, "ωB97M-V": 0.46, "spread": "0.18 eV (43%)"}, "vibrations": "calculated", "log10_prefactor_per_second_at_250_C": 11.1}, "log10_rate_of_the_fastest_reaction_per_site_per_second": {"r²SCAN+rVV10": [0.3, -0.2, -0.5], "rev-vdW-DF2": [-0.3, -0.6, -0.9], "optB88-vdW": [2.9, 2.0, 1.3], "HSE06-D3(BJ)": [0.3, -0.2, -0.5], "ωB97M-V": [1.1, 0.5, 0.1], "spread": [3.2, 2.6, 2.2]}}}, "inhibitor_layers": {"Co(0001)": {"form": "a layer of SiC₆H₁₇N₂ from SiMe₂(NMe₂)₂, held by C–Co and N–Co bonds (SiMe₂(NMe₂)₂ → SiC₆H₁₇N₂* + ½ H₂)", "doubts": ["Some of these results are doubtful; see the notes after them."], "molecules_in_the_cell": 1, "molecules_per_nm2": 0.7, "height_Å": 5.2, "bonds_to_the_face": {"Si–Co": {"for_each_molecule": 1.0, "mean_Å": 2.83}, "C–Co": {"for_each_molecule": 1.0, "mean_Å": 2.04}, "N–Co": {"for_each_molecule": 2.0, "mean_Å": 2.19}}, "share_of_the_face_hidden_from_above": 0.36, "widest_opening_from_above_Å": 6.7, "energy_of_adding_the_first_eV": {"r²SCAN+rVV10": -1.2, "rev-vdW-DF2": -0.86, "optB88-vdW": -0.88, "spread": "0.34 eV (28%)"}, "loss_by_heat": {"equation": "C₆H₁₇N₂Si* → CH₂* + C₅H₁₅N₂Si*", "doubts": ["Only the scission of one of each molecule's Si–C bonds was searched. Its other bonds may part far sooner.", "Some of these results are doubtful; see the notes after them."], "top_eV": {"r²SCAN+rVV10": 0.26, "rev-vdW-DF2": 0.13, "optB88-vdW": 0.23, "spread": "0.13 eV (50%)"}, "reaction_energy_eV": {"r²SCAN+rVV10": 0.13, "rev-vdW-DF2": -0.12, "optB88-vdW": -0.02, "spread": "0.25 eV (192%)"}, "vibrations": "calculated and estimated", "log10_rate_of_crossing_its_top_per_molecule_per_second": {"r²SCAN+rVV10": [10.1, 10.6, 11.0], "rev-vdW-DF2": [11.6, 11.8, 12.0], "optB88-vdW": [10.4, 10.9, 11.2], "spread": [1.5, 1.2, 1.0]}, "notes_on_the_results": {"doubts": ["By r²SCAN+rVV10 at 250 °C its product mostly falls back, so its rate of crossing is an upper limit on its decomposing by this path.", "In C₆H₁₇N₂Si* → CH₂* + C₅H₁₅N₂Si* nothing was followed to the gas. Its products lie where the path ended, which may be far above their lowest places. So the molecule may decompose nearly as fast as it crosses that top."]}}, "notes_on_the_results": {"doubts": ["The layer that we call full hides 36% of the face, not counting the face's own groups, and has an opening 6.7 Å wide. Molecules in another form might fill that."]}}, "SiOCH": {"form": "a layer of SiC₄H₁₂N from SiMe₂(NMe₂)₂, held by Si–O bonds, in place of some of the face's H (SiMe₂(NMe₂)₂ + H* → SiC₄H₁₂N* + C₂H₇N)", "doubts": ["Some of these results are doubtful; see the notes after them."], "molecules_in_the_cell": 1, "molecules_per_nm2": 0.7, "height_Å": 3.2, "bonds_to_the_face": {"Si–O": {"for_each_molecule": 1.0, "mean_Å": 1.64}}, "share_of_the_face_hidden_from_above": 0.26, "widest_opening_from_above_Å": 9.1, "face's_protons_left_in_the_cell": {"O–H": 1}, "energy_of_adding_the_first_eV": {"r²SCAN+rVV10": -1.12, "rev-vdW-DF2": -1.04, "optB88-vdW": -1.25, "HSE06-D3(BJ)": -1.21, "ωB97M-V": -1.17, "spread": "0.21 eV (19%)"}, "loss_by_H₂": {"equation": "C₄H₁₂NSi* + H₂ → C₄H₁₃NSi + H*", "top_eV": {"r²SCAN+rVV10": 2.5, "rev-vdW-DF2": 2.39, "optB88-vdW": 2.48, "HSE06-D3(BJ)": 2.52, "ωB97M-V": 2.64, "spread": "0.25 eV (10%)"}, "reaction_energy_with_the_by_product_in_the_gas_eV": {"r²SCAN+rVV10": 1.63, "rev-vdW-DF2": 1.53, "optB88-vdW": 1.8, "HSE06-D3(BJ)": 1.63, "ωB97M-V": 1.66, "spread": "0.27 eV (17%)"}, "vibrations": "calculated", "log10_rate_per_molecule_per_second": {"r²SCAN+rVV10": [-27.3, -21.5, -17.5], "rev-vdW-DF2": [-25.9, -20.4], "optB88-vdW": [-27.0, -21.2, -17.3], "HSE06-D3(BJ)": [-27.5, -21.6, -17.6], "ωB97M-V": [-28.9, -22.8, -18.6]}}, "notes_on_the_results": {"doubts": ["The layer that we call full hides 26% of the face, not counting the face's own groups, and has an opening 9.1 Å wide. One more molecule can be added, and only our criterion on its energy stops the layer there."]}}}, "precursor_on_a_full_layer": {"Co(0001)": {"note": "These take the layer as given, though r²SCAN+rVV10 doesn't show it to stay at 150 or 250 or 350 °C.", "cell": "1.47 nm², with 138 atoms in the slab and its layer, 2×2 k-points and a cutoff of 510 eV", "whole_molecule": {"held_by": "no bond or hydrogen bond, going by distances", "shortest_distances_Å": {"its H to the face's Co": 2.47}, "height_of_its_Ru_above_the_undisturbed_layer's_highest_heavy_atom_Å": -0.1, "bader_charge_of_the_bound_molecule_e": -0.1, "binding_energy_eV": {"r²SCAN+rVV10": -1.07, "rev-vdW-DF2": -0.91, "optB88-vdW": -1.19, "spread": "0.28 eV (26%)"}, "vibrations": "estimated", "desorption": {"log10_prefactor_per_second_at_250_C": 18.2, "log10_rate_constant_per_second": {"r²SCAN+rVV10": [6.8, 9.0, 10.5], "rev-vdW-DF2": [8.8, 10.6, 11.8], "optB88-vdW": [5.4, 7.9, 9.5], "spread": [3.4, 2.7, 2.3]}}}, "fastest_reaction_by_r²SCAN+rVV10_at_250_C": {"equation": "Ru(EtCp)₂ → C₁₄H₁₇Ru* + H*, by C–H scission", "doubts": ["Its product was made from a whole precursor that had reached the metal, by moving one H atom, and no path to that form was searched.", "Some of these results are doubtful; see the notes after them."], "sort": "scission of one of its C–H bonds", "lengths_at_its_top_Å": {"C–H, parting": 1.55}, "reaction_energy_eV": {"r²SCAN+rVV10": -2.18, "rev-vdW-DF2": -1.9, "optB88-vdW": -1.96, "spread": "0.28 eV (13%)"}, "vibrations": "estimated", "log10_prefactor_per_second_at_250_C": 13.7, "notes_on_the_results": {"doubts": ["The search moved inhibitors by up to 3.9 Å across the face, and the energies include that. No barrier to those moves was calculated, so the layer may block more than this shows."]}}, "log10_rate_of_the_fastest_reaction_per_site_per_second": {"r²SCAN+rVV10": [4.2, 4.1, 4.1], "rev-vdW-DF2": [4.2, 4.1, 4.1], "optB88-vdW": [4.2, 4.1, 4.1], "spread": [0.0, 0.0, 0.0]}}, "SiOCH": {"cell": "1.45 nm², with 126 atoms in the slab and its layer, 1×1 k-points and a cutoff of 540 eV", "whole_molecule": {"held_by": "no bond or hydrogen bond, going by distances", "shortest_distances_Å": {"its H to the face's O": 2.52}, "height_of_its_Ru_above_the_undisturbed_layer's_highest_heavy_atom_Å": 0.2, "bader_charge_of_the_bound_molecule_e": 0.01, "binding_energy_eV": {"r²SCAN+rVV10": -0.76, "rev-vdW-DF2": -0.7, "optB88-vdW": -1.03, "HSE06-D3(BJ)": -0.87, "ωB97M-V": -0.88, "spread": "0.33 eV (43%)"}, "vibrations": "estimated", "desorption": {"log10_prefactor_per_second_at_250_C": 18.2, "log10_rate_constant_per_second": {"r²SCAN+rVV10": [10.5, 12.0, 13.0], "rev-vdW-DF2": [11.2, 12.6, "at once"], "optB88-vdW": [7.3, 9.4, 10.8], "HSE06-D3(BJ)": [9.2, 11.0, 12.1], "ωB97M-V": [9.1, 10.9, 12.0], "spread": [3.9, 3.2, null]}}}, "fastest_reaction_by_r²SCAN+rVV10_at_250_C": {"equation": "O–H* + Ru(EtCp)₂ → O–Ru(EtCp)* + EtCpH", "doubts": ["Some of these results are doubtful; see the notes after them."], "sort": "exchange of its EtCp with the face's O–H", "lengths_at_its_top_Å": {"O–H, parting": 1.25, "H–C, forming": 1.35, "Ru–O, forming": 2.15}, "reaction_energy_with_the_by_product_in_the_gas_eV": {"r²SCAN+rVV10": 2.4, "rev-vdW-DF2": 2.39, "optB88-vdW": 2.01, "HSE06-D3(BJ)": 2.4, "ωB97M-V": 2.39, "spread": "0.39 eV (16%)"}, "desorption_barrier_of_the_by_product_eV": {"r²SCAN+rVV10": 1.46, "rev-vdW-DF2": 1.44, "optB88-vdW": 1.54, "HSE06-D3(BJ)": 1.3, "ωB97M-V": 1.3, "spread": "0.24 eV (16%)"}, "vibrations": "estimated", "log10_prefactor_per_second_at_250_C": 13.1, "notes_on_the_results": {"doubts": ["Its saddle wasn't followed down to the reactants and the products."]}}, "log10_rate_of_the_fastest_reaction_per_site_per_second": {"r²SCAN+rVV10": [-23.9, -18.6, -15.1], "rev-vdW-DF2": [-23.9, -18.5, -15.1], "optB88-vdW": [-19.3, -14.8, -11.8], "HSE06-D3(BJ)": [-23.9, -18.7, -15.6], "ωB97M-V": [-24.1, -19.5, -16.5], "spread": [4.8, 4.7, 4.7]}}}, "precursor_on_a_layer_with_one_molecule_missing": {"Co(0001)": "The cell holds one molecule, so this is the clean surface.", "SiOCH": "The cell holds one molecule, so this is the clean surface."}, "comparison": {"about": "These are calculated steps on ideal slabs, and no forecast of whether or where a film grows, even where the methods agree. A rule that we built on such steps called 22 of 50 published cases of selective deposition rightly (44%), where always saying “no selectivity” gets 25. What follows comes from the same states as the rates above. The precursor's uptake is how often an empty site gains it for at least a second. Where the bound molecule stays that long, every collision is assumed to count, less any that a calculated saddle before that state turns back. Otherwise it's the collisions times the chance of its likeliest reaction that leaves its central atom there. It has a range where a product can fall back or carry that atom off, or where the whole molecule, if it ignored its neighbours, would fill most sites but leaves within a second, as the further step that uses that state up takes a second or no time. Where r²SCAN+rVV10 has a by-product leave within that second, its calculated exit is the further step, and gives no range. By our own criterion the inhibitor stays where a lone molecule takes the layer's form within 100 s at 100 Pa, and then can't return to the gas within a second. A form that loses an H to a metal, or an acidic one to a bare metallic nitride's N or a metal's adsorbed O (whose hop to the metal is assumed), stays instead unless it's over 0.2 eV uphill in free energy, with that H adsorbed or gone as H₂ at 0.1 Pa, and always where we lack the H's energy. The layer is then taken to be complete, unless heat removes one of its molecules, or takes one over the top of a scission on a metal (other than a β hydrogen's), within a second, which may only thin it, and the precursor then has no rate. Nor has it where a form that wouldn't last crosses such a top, or loses one of two fragments other than H, sooner than it returns to the gas. Otherwise, where no form stays the surface is taken to be clean, though a few molecules may still break there, and where only another form does, whose layer wasn't calculated, the precursor has no rate. A layer is full by our own cut-off on what a further molecule gains, and a missing molecule's site is as it was before the inhibitor came. Further bonds, cross-links and reactions of a molecule's leftover ligands are left out, and only a few sorts of loss were searched. A form that has given off a by-product is assumed not to return, though on a hydroxylated oxide it might, by taking a neighbouring OH's proton.", "the_inhibitor's_fate": {"Co(0001)": {"note": "These leave out a possible way of decomposing, which wasn't searched.", "r²SCAN+rVV10": ["thins or decomposes", "thins or decomposes", "thins or decomposes"], "rev-vdW-DF2": ["thins or decomposes", "thins or decomposes", "thins or decomposes"], "optB88-vdW": ["thins or decomposes", "thins or decomposes", "thins or decomposes"]}, "SiOCH": {"note": "These leave out its decomposition, which has no calculated rate.", "r²SCAN+rVV10": ["stays", "stays", "stays"], "rev-vdW-DF2": ["stays", "stays", "stays"], "optB88-vdW": ["stays", "stays", "stays"], "HSE06-D3(BJ)": ["stays", "stays", "stays"], "ωB97M-V": ["stays", "stays", "stays"]}}, "log10_of_the_precursor's_uptake_on_Co(0001)_over_that_on_SiOCH": {"without the inhibitor": {"r²SCAN+rVV10": ["18.8 to 22.8", 18.6, 15.3], "rev-vdW-DF2": ["18.7 to 21.6"], "optB88-vdW": ["14.3 to 18.0", 14.1, 11.1]}}, "at_250_C": {"the inhibitor": "By r²SCAN+rVV10, on Co(0001) the inhibitor thins or decomposes, and on SiOCH it stays. On Co(0001) the layer's form lasts only if the H that it loses is carried off. On Co(0001) heat breaks up a molecule of the layer in very roughly 10^-11 s (C₆H₁₇N₂Si* → CH₂* + C₅H₁₅N₂Si*, +0.1 eV), though its fragments may rejoin. What that leaves can differ from the calculated gap. On SiOCH one more molecule would still lower the free energy, by about 0.5 eV, so a real layer may be denser, and may block better. On SiOCH the layer that we call full hides only 26% of the face, not counting any groups of the face's own. On SiOCH each of its molecules keeps a reactive group on its Si, whose further reactions are left out. On SiOCH no rate is given for the layer's loss by heat.", "without the inhibitor": "By r²SCAN+rVV10, on Co(0001) the precursor is taken up by reacting (Ru(EtCp)₂ → Ru(EtCp)* + EtCp*), at about 10^4 s⁻¹. On Co(0001) part of that reaction's way has no calculated top, so the rate may be too high. On SiOCH the precursor is taken up by reacting (O–H* + Ru(EtCp)₂ → O–Ru(EtCp)* + EtCpH), at under 10^-10 s⁻¹. On SiOCH part of that reaction's way has no calculated top, so the rate may be too high. Its calculated uptake is at least tenfold faster on Co(0001) by all 3 methods."}}}